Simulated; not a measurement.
{"formula": "FeRh4Ir", "space_group": "Pmmm", "property": "relaxed structure and formation energy", "method": {"name": "r²SCAN", "program": "dft", "known_error": "On magnetic metals in our tests, it missed measured formation enthalpies by 0.08 eV per atom and volumes by 2% on average. Its competing phases and elements may have used any of our builds. Put on one zero, their energies agreed within 0.13 meV per atom in nine of ten, but about one magnetic run in fifty ended in another state."}, "notes": ["A learned potential took the relaxation's first steps, and DFT finished it. No distortion of lower symmetry was looked for, except any that an order of spins or orbitals brings, so the crystal may be unstable against one.", "The values with spin–orbit coupling rest on a further run, with no atom moved and the spins started along c. All the others leave it out.", "The hull is built from a list of measured and predicted phases of these elements, in the same method. Most of those were relaxed by a learned potential and then loosely by DFT, which in a few left the potential's cell as it was.", "In our tests the cohesive energies of 22 transition metals missed by 0.4 eV per atom on average, and a compound carries its elements' errors in proportion.", "The states at the Fermi level are averaged over about 0.1 eV.", "A label such as Rh1 counts that element's sites, in the structure's order.", "The formation energy is relative to ferromagnetic bcc Fe, fcc Rh and fcc Ir.", "Our list of phases has no other structure of this formula, so none was compared.", "r²SCAN puts the magnetic metals Cr, Fe and Co too low in energy beside many of their compounds, so one that has been made can seem unstable, most of all where that element is among its competing phases. In our tests, the formation energies of CoSb, Co₂P, Zr₂Co, HfCo₂, FeGe, FeSi and Cr₃Si lay about 0.1 to 0.2 eV per atom above measured ones, but those of Pt's alloys with Cr or Fe (CrPt₃, FePt, FePt₃ and Fe₃Pt) lay about as far below.", "r²SCAN can give a metal moments that are too large, or that the real one lacks, and can choose the wrong order."], "structure": {"cell": {"a": 2.691, "b": 3.764, "c": 8.08}, "sites": [["Fe", "1a", 0, 0, 0], ["Rh", "2q", 0, 0, 0.3314], ["Rh", "2t", 0.5, 0.5, 0.1627], ["Ir", "1h", 0.5, 0.5, 0.5]], "relaxed_in": "r²SCAN", "before_relaxation": {"source": "a calculated one from the Alexandria database", "space_group": "Pmmm", "cell": {"a": 2.715, "b": 3.789, "c": 8.133}, "sites": [["Fe", "1a", 0, 0, 0], ["Rh", "2q", 0, 0, 0.3315], ["Rh", "2t", 0.5, 0.5, 0.161], ["Ir", "1h", 0.5, 0.5, 0.5]]}}, "values": {"formation_energy_eV_per_atom": -0.04, "energy_above_hull_meV_per_atom": 60, "cohesive_energy_eV_per_atom": 5.63, "band_gap_eV": 0.0, "states_at_fermi_level_per_eV_per_atom": 1.25, "unenhanced_sommerfeld_coefficient_mJ_per_K2_per_mol_of_atoms": 2.96, "density_g_per_cm3": 13.38, "volume_Å3_per_atom": 13.64, "magnetic_order": "antiferromagnetic", "kind_of_order_is_decided_in_this_method": true, "net_moment_μB_per_formula_unit": 0.0, "formation_energy_with_spin_orbit_eV_per_atom": -0.045, "band_gap_with_spin_orbit_eV": 0.0, "states_at_fermi_level_with_spin_orbit_per_eV_per_atom": 1.24, "dimensions_of_bonding": 3, "is_polar": false, "nearest_neighbours_Å": {"Rh–Rh": 2.63, "Fe–Rh": 2.66, "Rh–Ir": 2.68}, "neighbours": {"Fe": "10 Rh (8 at 2.66 and 2 at 2.68 Å) and 2 Fe at 2.69 Å [cuboctahedron]", "Rh1": "1 Fe at 2.68 Å, 4 Ir at 2.68 Å and 7 Rh (6 at 2.69 and 1 at 2.72 Å) [cuboctahedron]", "Rh2": "7 Rh (1 at 2.63 and 6 at 2.69 Å), 4 Fe at 2.66 Å and 1 Ir at 2.73 Å [cuboctahedron]", "Ir": "10 Rh (8 at 2.68 and 2 at 2.73 Å) and 2 Ir at 2.69 Å [cuboctahedron]"}, "lowest_mixture_of_other_formulas": [{"formula": "FeRh6Ir", "space_group": "Fm-3m", "share_of_atoms": 0.741, "formation_energy_eV_per_atom": -0.083, "structure_is_by_analogy": true}, {"formula": "FeRh", "space_group": "Pm-3m", "share_of_atoms": 0.148, "formation_energy_eV_per_atom": -0.235, "structure_is_from": "the Materials Project"}, {"formula": "RhIr2", "space_group": "Immm", "share_of_atoms": 0.111, "formation_energy_eV_per_atom": -0.027, "structure_is_from": "Alexandria"}], "energy_above_that_mixture_meV_per_atom": 60}, "run_times": {"relaxation_and_ground_state": ["The learned potential PET-OMat, first guess at the structure, which DFT may not use (6 atoms): 7 s on 4 vCPUs (AMD EPYC).", "r²SCAN single point, 8 runs (6 atoms): from 9 s (120 k-points, spin-polarised) to 34 s (1,008 k-points, spin-polarised) on 4 vCPUs (AMD EPYC), summing to 2.4 min.", "r²SCAN single point, 11 runs (spin-polarised): from 7 s (12 atoms, 288 k-points, light settings) to 32 s (24 atoms, 144 k-points, light settings) on 16 vCPUs (AMD EPYC), summing to 2.8 min.", "r²SCAN relaxation, 2 runs (spin-polarised): 12 s (12 atoms, 240 k-points, 4 steps) and 13 s (6 atoms, 480 k-points, 6 steps) on 16 vCPUs (AMD EPYC).", "r²SCAN single point with band energies (12 atoms, 504 k-points, bands at 264 k-points, spin-polarised): 39 s on 16 vCPUs (AMD EPYC).", "r²SCAN single point with density of states (12 atoms, 126 k-points, 1,008-point k-mesh for the density of states, spin-polarised): 25 s on 16 vCPUs (AMD EPYC).", "r²SCAN+SOC single point with density of states (12 atoms, 126 k-points, 1,008-point k-mesh for the density of states): 73 s on 16 vCPUs (AMD EPYC).", "Together these used 98 vCPU-minutes."]}}